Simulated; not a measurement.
{"reaction": "In(iBu)Cl2 → InCl2 + iBu", "what": "Loss of iBu from dichloro(isobutyl)indium as a radical, in the gas", "ligands": {"iBu": "isobutyl"}, "about": "Each species is calculated as one uncharged molecule in vacuum, in its lowest form found, whatever its form in a real solid, liquid or vapour. Molecules are chosen to fill series, and some have never been made.", "series": ["Loss of iBu from M(iBu)Cl2 as a radical, in the gas", "Loss of X from InCl2X as a radical, in the gas", "Loss of iBu from In(iBu)Z2 as a radical, in the gas"], "method": {"program": "The DFT code, in Gaussian basis sets, with all electrons and scalar relativity (X2C).", "structures": "Shapes, conformers and spins were searched with the learned potential OrbMol-v2. The lowest few of each spin were then relaxed in PBE0-D3(BJ), which also gave the harmonic vibrations. That used x2c-TZVPPall on C and H, and the energies' basis on other atoms.", "energies": "Single points on those structures, each with a search for lower electronic states, in x2c-TZVPPall (quadruple zeta from K on) with added diffuse functions, and with no counterpoise correction. Open shells are unrestricted, and so is a singlet where that lowers it. Each species has the spin that is lowest in ωB97M-V, which is the main method. ωB97M(2) is a double hybrid.", "CCSD(T)": "On restricted Hartree–Fock orbitals, in x2c-TZVPPall, plus MP2's change on going to x2c-QZVPPall with added diffuse functions. Hf to Hg instead have cc-pwCVTZ-PP and cc-pwCVQZ-PP, with core potentials. The valence is correlated, with any shells just under it, and the rest is frozen. It isn't extrapolated to a complete basis.", "thermal_terms": "An ideal gas at 1 bar, of rigid rotors with PBE0-D3(BJ)'s unscaled harmonic vibrations. The entropy of modes under about 100 cm⁻¹ is damped by Grimme's formula. Only one conformer counts, so entropies and free energies of floppy molecules are rough. All the methods share these terms, and the spin–orbit shift.", "charges_and_bond_orders": "Intrinsic charges and spin populations come from the DFT code's own form of intrinsic atomic orbitals, and bond orders are Wiberg–Mayer indices in similar orbitals.", "spin_orbit_coupling": "Its shift is that of self-consistent two-component PBE0, in a triple-zeta basis with spin–orbit core potentials on heavy atoms. A light degenerate radical has its first-order lowering instead, and a free F, Cl or Br atom has its hydride's shift plus that lowering (an atom's from the DFT code's built-in PBE atom)."}, "check_against_measurements": "This reaction counts as unchecked, as the check had too few cases like it. On 36 measured main-group bond enthalpies (nearly all to H, halogens or alkyls, and none of them to Ga or In), ωB97M-V is off by a mean of 10 kJ/mol (3.1%), and passes the marks that were set beforehand.", "check_of_the_search": "Of 139 random reactions that were searched again, with 2.5 times the effort and other random starts, 0 of 263 species and 2 of 32 saddles came out over 4 kJ/mol lower. The largest fall in a barrier was 41 kJ/mol (13%). The reaction enthalpies moved by a mean of 0.1 kJ/mol (0.04%). That leaves out 1 whose repeat hadn't ended.", "products_less_reactants": {"enthalpy_at_298_K_kJ_per_mol": {"ωB97M-V": 259.5, "PBE0-D3(BJ)": 245.1, "r²SCAN-D4": 229.3, "ωB97M(2)": 262.9, "CCSD(T)": 260.3}, "agreement": "The 5 values agree on its sign. They span 34 kJ/mol, or 13% of ωB97M-V's.", "its_parts_kJ_per_mol": {"ωB97M-V electronic energy": 271.2, "spin–orbit shift": 0.2, "PBE0-D3(BJ) zero-point energy": -13.5, "heating to 298 K": 1.6}, "PBE0-D3(BJ)_entropy_at_298_K_J_per_mol_K": 190, "ωB97M-V_Gibbs_energy_at_1_bar_kJ_per_mol": {"298 K": 203, "500 K": 162, "700 K": 121}, "D3(BJ)_dispersion's_part_of_PBE0's_value_kJ_per_mol": 13.6}, "the_broken_bond_in_PBE0-D3(BJ)": {"ligand": "iBu", "distances_Å": {"In–C": 2.149}, "bond_order": 0.86, "relaxed_force_constant_N_per_m": 184, "ligand's_intrinsic_charge_e": -0.17, "ligand's_Bader_charge_e": -0.21, "electronic_energy_to_part_the_unrelaxed_fragments_kJ_per_mol": 285, "their_relaxation_afterwards_kJ_per_mol": {"the rest": -3, "the ligand": -27}}, "ceilings_on_the_rate": {"method": "A rough ceiling, as no path was searched: the equilibrium constant, times the rate at which the two products would rejoin if every collision of hard spheres 5 Å across did so, and at most kT/h. A barrier to rejoining, a change of spin or the need to line up makes the real rate lower, perhaps by powers of ten. It's the forward rate alone, in the high-pressure limit, so a small molecule at a reactor's pressure can be far slower, and a surface far faster. The rates aren't checked against measurements, and an error of 10 kJ/mol changes one 8-fold at 300 °C. The methods share their entropies, whose error can be tenfold too, and isn't in the spread.", "200 °C": {"log10_of_the_rate_per_s": {"ωB97M-V": -8.7, "PBE0-D3(BJ)": -7.1, "r²SCAN-D4": -5.4, "ωB97M(2)": -9.1, "CCSD(T)": -8.8}, "spread_across_methods_in_powers_of_ten": 3.7, "in_ωB97M-V": {"set_by": "the products' parting", "ΔH_kJ_per_mol": 259, "log10_of_the_prefactor_of_exp(−ΔH/RT)_per_s": 19.8}}, "300 °C": {"log10_of_the_rate_per_s": {"ωB97M-V": -3.7, "PBE0-D3(BJ)": -2.3, "r²SCAN-D4": -0.9, "ωB97M(2)": -4.0, "CCSD(T)": -3.7}, "spread_across_methods_in_powers_of_ten": 3.1, "in_ωB97M-V": {"set_by": "the products' parting", "ΔH_kJ_per_mol": 258, "log10_of_the_prefactor_of_exp(−ΔH/RT)_per_s": 19.8}}, "400 °C": {"log10_of_the_rate_per_s": {"ωB97M-V": -0.1, "PBE0-D3(BJ)": 1.0, "r²SCAN-D4": 2.2, "ωB97M(2)": -0.4, "CCSD(T)": -0.2}, "spread_across_methods_in_powers_of_ten": 2.6, "in_ωB97M-V": {"set_by": "the products' parting", "ΔH_kJ_per_mol": 257, "log10_of_the_prefactor_of_exp(−ΔH/RT)_per_s": 19.8}}}, "species": [{"species": "In(iBu)Cl2", "name": "dichloro(isobutyl)indium", "formula": "C4H9Cl2In", "spin": "singlet", "starts_relaxed": {"by the learned potential": 32, "by DFT, until clearly higher": 3}, "in_PBE0-D3(BJ)": {"bonds_to_the_centre": [{"ligand": "iBu", "count": 1, "distances_Å": {"In–C": 2.149}, "bond_order": 0.86, "relaxed_force_constant_N_per_m": 184, "ligand's_intrinsic_charge_e": -0.17}, {"ligand": "Cl", "count": 2, "distances_Å": {"In–Cl": 2.332}, "bond_order": 0.87, "relaxed_force_constant_N_per_m": 195, "ligand's_intrinsic_charge_e": -0.39}], "angles_degrees": {"C–In–Cl": [122, 128], "Cl–In–Cl": [110]}, "centre's_charge_e": {"intrinsic": 0.95, "Bader": 1.43}, "dipole_moment_D": 4.53, "highest_filled_level_eV": -8.07, "orbital_gap_eV": 6.51, "zero_point_energy_kJ_per_mol": 324.2, "entropy_at_298_K_J_per_mol_K": 435, "strongest_harmonic_infrared_bands_[cm⁻¹,km/mol]": [[344, 33], [357, 81], [1334, 37], [3104, 53], [3123, 51]], "atoms_Å": "In 0.000 0.000 0.000; C -3.417 0.540 0.418; C -2.535 1.771 0.285; C -2.075 2.268 1.647; C -1.363 1.528 -0.653; H -2.878 -0.274 0.915; H -4.302 0.753 1.020; H -3.753 0.181 -0.557; H -3.139 2.566 -0.174; H -2.926 2.523 2.281; H -1.445 3.156 1.556; H -1.502 1.495 2.171; H -1.690 1.211 -1.646; H -0.748 2.421 -0.783; Cl -0.106 -1.283 1.945; Cl 1.877 -0.596 -1.249"}}, {"species": "InCl2", "name": "indium dichloride", "formula": "Cl2In", "spin": "doublet", "⟨S²⟩_in_ωB97M-V": 0.755, "starts_relaxed": {"by the learned potential": 8, "by DFT, until clearly higher": 3}, "in_PBE0-D3(BJ)": {"bonds_to_the_centre": [{"ligand": "Cl", "count": 2, "distances_Å": {"In–Cl": 2.352}, "bond_order": 0.95, "relaxed_force_constant_N_per_m": 178, "ligand's_intrinsic_charge_e": -0.36}], "angles_degrees": {"Cl–In–Cl": [119]}, "centre's_charge_e": {"intrinsic": 0.72, "Bader": 1.12}, "centre's_intrinsic_spin_population": 0.67, "dipole_moment_D": 2.57, "highest_filled_level_eV": -7.11, "orbital_gap_eV": 2.65, "zero_point_energy_kJ_per_mol": 4.5, "entropy_at_298_K_J_per_mol_K": 312, "strongest_harmonic_infrared_bands_[cm⁻¹,km/mol]": [[320, 19], [349, 82]], "atoms_Å": "In 0.000 0.000 0.000; Cl -2.211 -0.617 0.513; Cl 1.285 -1.389 -1.397"}}, {"species": "iBu", "name": "isobutyl radical", "formula": "C4H9", "smiles": "[CH2]C(C)C", "spin": "doublet", "⟨S²⟩_in_ωB97M-V": 0.753}], "run_times": ["search over shapes, conformers and spins, with the learned potential OrbMol-v2, 3 runs (3 to 16 atoms): 12 to 67 s each on 4 vCPUs (AMD EPYC).", "PBE0-D3(BJ) relaxations and vibrations, in the DFT code (16 atoms): 350 s on 8 vCPUs (AMD EPYC).", "single points in four functionals, with PBE0's charges and bond orders, in the DFT code (16 atoms): 140 s on 8 vCPUs (AMD EPYC).", "PBE0-D3(BJ) relaxations and vibrations, in the DFT code, 2 runs (3 to 13 atoms): 43 to 102 s each on 4 vCPUs (AMD EPYC).", "single points in four functionals, with PBE0's charges and bond orders, in the DFT code, 2 runs (3 to 13 atoms): 35 to 43 s each on 4 vCPUs (AMD EPYC).", "PBE0 single points without and with spin–orbit coupling, in the DFT code (16 atoms): 16 s on 8 vCPUs (AMD EPYC).", "CCSD(T) in a triple-zeta basis, and MP2 in a quadruple-zeta one, in the DFT code (16 atoms): 248 s on 16 vCPUs (AMD EPYC).", "PBE0 single points without and with spin–orbit coupling, in the DFT code, 2 runs (3 to 13 atoms): 23 to 27 s each on 4 vCPUs (AMD EPYC).", "CCSD(T) in a triple-zeta basis, and MP2 in a quadruple-zeta one, in the DFT code, 2 runs (3 to 13 atoms): 14 to 80 s each on 8 vCPUs (AMD EPYC).", "PBE0-D3(BJ) single points of the two unrelaxed fragments, in the DFT code (3 atoms): 8 s on 4 vCPUs (AMD EPYC)."]}